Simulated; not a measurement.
{"formula": "Y2CoMnO6", "space_group": "P2_1/c", "property": "electronic permittivity and Born charges", "method": {"name": "HSE06 perturbation theory, with the ions held, on the structure from r²SCAN+U (U = 2.3 eV on Co and 1.7 eV on Mn), in its magnetic order", "program": "dft", "known_error": "In our tests of HSE06 on 15 magnetic insulators, beside four in which it gave no value or didn't finish, the electronic permittivity was typically 6% from the measured one, and no crystal's mean error was much over 10%, except in two compounds of Eu, whose values were 20 and 51% too high."}, "notes": ["The indices and the reflectance, at normal incidence, hold well below the gap and above the vibrations, and the polarisability is by Clausius and Mossotti's relation. A single permittivity is a mean over directions, and the single index and the reflectance follow from the mean electronic permittivity. The principal indices are listed lowest first, and the birefringence is their spread.", "Tensors have x along a and y in the plane of a and b, and a Born tensor is that of the atom at its site's listed position, with a row for each direction of the field. An element's sites are numbered in the structure's order.", "The structure's stability wasn't tested in HSE06.", "The remaining notes are on the crystal's structure and ground state.", "In our tests on oxides, the gap in r²SCAN with a U missed measured ones by 0.5 eV on average, and was about as often too wide as too narrow.", "r²SCAN+U can choose the wrong magnetic order, or give one to a crystal that really has none."], "structure": {"cell": {"a": 5.243, "b": 5.578, "c": 9.137, "beta": 124.7}, "sites": [["Y", "4e", 0.2294, 0.0718, 0.749], ["Co", "2a", 0, 0, 0], ["Mn", "2d", 0.5, 0, 0.5], ["O", "4e", 0.1517, 0.186, 0.4481], ["O", "4e", 0.2616, 0.7095, 0.4417], ["O", "4e", 0.3679, 0.0377, 0.2592]], "relaxed_in": "r²SCAN+U (U = 2.3 eV on Co and 1.7 eV on Mn)", "starting_structure": "a calculated one from the Materials Project"}, "values": {"electronic_permittivity": 5.41, "refractive_index": 2.33, "principal_refractive_indices": [2.296, 2.323, 2.357], "birefringence": 0.061, "reflectance_below_the_gap": 0.159, "electronic_polarisability_Å3_per_formula_unit": 15.6, "electronic_permittivity_tensor": [[5.37, 0, 0.05], [0, 5.56, 0], [0.05, 0, 5.3]], "born_charges_e": [{"site": "Y", "mean": 3.91, "tensor": [[4.01, 0.19, 0.22], [0.25, 3.99, 0.08], [-0.14, 0.38, 3.72]]}, {"site": "Co", "mean": 2.43, "tensor": [[2.26, 0.19, -0.09], [-0.06, 2.62, -0.07], [0.26, 0, 2.42]]}, {"site": "Mn", "mean": 4.09, "tensor": [[4.03, 0.37, 0.39], [-0.08, 4.18, -0.12], [-0.28, -0.1, 4.06]]}, {"site": "O1", "mean": -2.38, "tensor": [[-2.83, 0.51, -0.24], [0.69, -2.39, 0.19], [-0.17, -0.05, -1.92]]}, {"site": "O2", "mean": -2.41, "tensor": [[-2.16, -0.74, -0.44], [-0.5, -3.16, -0.6], [-0.25, -0.39, -1.9]]}, {"site": "O3", "mean": -2.38, "tensor": [[-2.16, 0.26, 0.31], [0.35, -1.84, 0.23], [0.57, 0.25, -3.14]]}]}, "ground_state": {"method": "r²SCAN+U", "program": "dft", "energy_above_hull_meV_per_atom": 0, "magnetic_order": "ferromagnetic"}, "run_times": {"this_property": ["HSE06 single point (20 atoms, 24 k-points, spin-polarised): 2.9 min on 16 vCPUs (AMD EPYC).", "HSE06 DFPT permittivity and Born charges with their ground state (20 atoms, 24 k-points, 192-point k-mesh for the field's response in a reduced basis, 18-point k-mesh for the exact exchange in that response, spin-polarised): 78 min on 32 vCPUs (AMD EPYC).", "Together these used 42 vCPU-hours."]}}